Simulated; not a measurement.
{"formula": "Rb2USb2Se6", "space_group": "C2/m", "property": "Bader charges", "method": {"name": "r²SCAN+rVV10, with Bader's analysis of the density", "program": "our DFT code", "known_error": "In our tests on over 100 crystals, our DFT code's and VASP's mean charges of an element differed by 0.01 e in the median, and by about 0.3 e at most, in perchlorates, where our DFT code's match a calculation with all the electrons."}, "notes": ["A Bader charge is not an oxidation state: in a salt it's usually smaller, and in an alloy it also counts how the atoms share the space.", "Our own script averages the atoms' charges, and gives any maximum of the density on a bond between two like atoms of a non-metal or metalloid to those atoms.", "The values leave out spin–orbit coupling.", "The remaining notes are on the crystal's structure and ground state.", "A partly filled 5f shell has several states in r²SCAN, and a calculation can end in one that is up to 0.1 eV per atom above the lowest, with another gap and another ranking of the magnetic orders.", "The ground state's moments on uranium are the spins alone, without the orbital moments that spin–orbit coupling brings. The real moments on uranium, and their order, may be quite different, or they may vanish.", "r²SCAN puts the filled 5f levels of uranium too high and the empty ones too low, so the real gap may be much wider than r²SCAN's.", "With spin–orbit coupling a gap in r²SCAN+rVV10 is usually too narrow, so it needn't be nearer the real one than the gap without.", "r²SCAN+rVV10 can choose the wrong magnetic order, or give one to a crystal that really has none."], "caution": "The crystal's structure or ground state is in some doubt; see the notes after the results.", "values": {"mean_charges_e": {"Rb": 0.81, "U": 1.97, "Sb": 1.08, "Se": -0.96}, "mean_basin_volumes_Å3": {"Rb": 29.5, "U": 21.1, "Sb": 22.3, "Se": 37.1}}, "structure": {"cell": {"a": 7.233, "b": 12.492, "c": 8.4, "beta": 107.04}, "sites": [["Rb", "4g", 0, 0.1681, 0], ["U", "2c", 0, 0, 0.5], ["Sb", "4h", 0, 0.3302, 0.5], ["Se", "4i", 0.2626, 0, 0.3073], ["Se", "8j", 0.2338, 0.1648, 0.6958]], "relaxed_in": "r²SCAN+rVV10", "starting_structure": "a calculated one from the Alexandria database"}, "ground_state": {"method": "r²SCAN+rVV10", "program": "our DFT code", "energy_above_hull_meV_per_atom": 14, "magnetic_order": "antiferromagnetic"}, "notes_on_the_results": {"notes": ["The basins leave out 4% of the cell, where the density is under 0.001 electrons per bohr³.", "The remaining notes are on the crystal's structure and ground state.", "The spins lie 7.2 Å or more apart and hardly couple, so they would be paramagnetic at all but the lowest temperatures.", "The ground state's band edges weren't searched for again with spin–orbit coupling, so its gap with that may be too wide."]}, "run_times": {"this_property": ["Our DFT code, r²SCAN+rVV10 single point with Bader charges (22 atoms, 64 k-points, spin-polarised): 6.5 min on 16 vCPUs (Intel Xeon)."]}}